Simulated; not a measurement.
{"formula": "La2CoGaO6", "space_group": "R-3", "property": "spin–orbit splittings at the band edges", "method": {"name": "r²SCAN with spin–orbit coupling", "program": "dft", "known_error": "In our tests on 11 semiconductors with no atom heavier than tellurium, r²SCAN's split-off energies were typically 5% under the measured ones (in Carrier and Wei, arXiv:cond-mat/0403409), while its gaps are usually too narrow, and its spin splittings have had only one test against measurement (Sakano et al., arXiv:1205.3005)."}, "notes": ["The bands, and so the gap, were made self-consistent with spin–orbit coupling, with no atom moved.", "The crystal has an inversion, which with time reversal keeps every level twofold, so no band's spins are split.", "Coordinates of k are in the reciprocal axes of the conventional cell.", "The remaining notes are on the crystal's structure and ground state.", "In a compound of low-spin Fe, Co or Ni without moments, the gap in r²SCAN+U can be too wide as well as too narrow."], "structure": {"cell": {"a": 5.466, "c": 13.174}, "sites": [["La", "6c", 0, 0, 0.2495], ["Co", "3a", 0, 0, 0], ["Ga", "3b", 0, 0, 0.5], ["O", "18f", 0.0041, 0.4488, 0.7493]], "relaxed_in": "r²SCAN+U (U = 2.3 eV on Co)", "starting_structure": "a calculated one from the Materials Project"}, "values": {"r²SCAN_gap_without_the_coupling_eV": 1.51, "r²SCAN_gap_with_the_coupling_eV": 1.5, "valence_top_at": "zone-boundary point k = (0, 0.5, 1)", "conduction_bottom_at": "zone-boundary point k = (0, 0.5, 1)", "valence_spin_splitting_meV": 0, "valence_spin_splitting_coefficient_α_eV_Å": 0, "conduction_spin_splitting_meV": 0, "conduction_spin_splitting_coefficient_α_eV_Å": 0}, "ground_state": {"method": "r²SCAN+U", "program": "dft", "energy_above_hull_meV_per_atom": 0, "magnetic_order": "none"}, "notes_on_the_results": {"notes": ["Without the coupling, neither edge is a threefold level that lies clear of the other bands, so no split-off energy is given."]}, "run_times": {"this_property": ["r²SCAN single point, 2 runs (10 atoms): 7 s (98 k-points) and 11 s (7×7×7 k-mesh) on 4 vCPUs (AMD EPYC).", "r²SCAN single point with band energies, 2 runs (10 atoms, 98 k-points): 7 s (bands at 7 k-points) and 11 s (bands at 91 k-points) on 4 vCPUs (AMD EPYC).", "r²SCAN+SOC single point with band energies (10 atoms, 98 k-points, with a search for the band edges over many further k-points): 13 s on 16 vCPUs (AMD EPYC).", "Together these used 5.9 vCPU-minutes."]}}